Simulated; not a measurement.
{"material": "amorphous Nd₀.₆Al₀.₄O₁.₅ on InAlAs₂", "family": "amorphous insulators on silicon, germanium and other cubic channels", "design": {"channel": "InAlAs2", "host": "Nd", "guest": "Al", "share": 0.4, "nitrogen": 0}, "what": "one periodic stack of amorphous Nd₀.₆Al₀.₄O₁.₅ and InAlAs₂(001), with two interfaces", "formula": "Al47In24Nd35As40O99", "method": "A stack is periodic, with two abrupt interfaces on InAlAs₂(001), and has no native oxide, interlayer, hydrogen or fixed charge. Both of the channel's faces end in Al and In. The insulator has just enough extra anions to take the electrons of the faces' cut bonds. The channel is an unstrained, ordered cell of eight atoms, and not a random alloy. The insulator was melted and quenched between the faces by the learned potential PET-MAD, with every mass set to 25 u, under restraints that keep the channel whole, its back bonds free of anions, the anions apart and the film unpolarised. Then r²SCAN relaxed it for up to about eight steps at one k-point, with the channel's inner planes held, and lined up the two sides by the potentials at their atoms. The insulator's edges are medians over 6 cells of the glass alone, which PET-MAD quenched and r²SCAN relaxed. They are from PBE0 with 1/ε∞ of exact exchange, in one snapshot of PET-MAD's zero-point and 300 K vibrations. The channel's edges are HSE06's at r²SCAN's lattice, with the valence edge raised as spin–orbit coupling raises r²SCAN's. The code is our DFT code, but for the channel's lattice and spin–orbit shift and the glass's ε∞, which are VASP's.", "check_against_measurements": {"summary": "This method failed its check, against internal photoemission from one group on 12 channels and photoemission from seven groups on silicon. Between channels, a change in the insulator's conduction edge over the channel's valence edge was 0.68 eV off (root mean square), where 0.5 was allowed and predicting no change gives 0.70. A change of insulator was 0.69 eV off for electrons, against 0.64, and 0.87 for holes, against 0.92. Without silica, both were about twice as far off as predicting no change. Against internal photoemission, the conduction edges of insulators other than silica lay 0.5 eV too low on silicon, on average, and 0.5 eV too high on germanium. Barriers for holes were 0.7 eV too high on average, and Al₂O₃'s and HfO₂'s on silicon 0.9 to 2.3 eV too high. Nine of the alloy channels weren't compared, SiGe among them. The channel's gap, which the barrier for electrons subtracts, is unchecked, as are the density, the permittivity and the bonds.", "properties": {}}, "known_limit": "Where our DFT code holds a lanthanide's 4f shell in the core, it uses pslibrary's PAW files with an added f projector. That projector was set by agreement with VASP, so a repeat in VASP isn't wholly independent.", "caveats": ["The potential feels no long-range field, and it sets where the ions near the interface end up, and so the interface's dipole. Melting eight pairs again in r²SCAN moved their mean barriers by up to 0.7 eV, and the standard errors leave that out.", "A stack has a gap if r²SCAN gives it over 0.3 eV at its one k-point. The others are averaged in, and the mean is unsound if they are the majority.", "The learned potential treated Nd as La. DFT has Nd with its 4f shell in the core, so the edges leave out any 4f levels.", "By our own rule, a cell is partly crystallised if its cations' strongest Bragg peak is over half a perfect crystal's. Glassy ones have 0.15 to 0.4 of it, and some lie between.", "The hybrid's gaps of these glasses can miss those of real films by about 2 eV either way. Silica's is 9.9 eV against a measured 8.9 (Afanas'ev and Stesmans, 2000)."], "this_stack": {"electron_barrier_ev": 1.782, "hole_barrier_ev": 2.683, "r2scan_gap_at_one_k_point_ev": 1.859}, "mean_of_all_stacks": {"electron_barrier_ev": 1.884, "hole_barrier_ev": 2.581, "percent_with_a_gap": 100.0}, "partly_crystallised": false, "strongest_bragg_peak_of_the_cations": 0.208, "mean_atom_of_the_channel_faces": {"bonds_to_insulator_anions": 2.0, "bonds_to_insulator_cations": 0.062, "bonds_along_the_face": 0.0, "share_with_under_four_bonds": 0.062}, "largest_force_left_ev_angstrom": 0.265, "quench_ps": 13.8, "structure_from_learned_potential": {"lattice_angstrom": [[11.771, 0.0, 0.0], [0.0, 11.771, 0.0], [0.0, 0.0, 33.865]], "sites_fractional": [["Al", 0.9705, 0.0383, 0.4577], ["In", 0.2092, 0.2336, 0.4348], ["Al", 0.975, 0.4974, 0.4392], ["In", 0.2744, 0.7858, 0.413], ["Al", 0.4582, 0.9891, 0.4339], ["In", 0.7771, 0.2805, 0.4274], ["Al", 0.5414, 0.5037, 0.4356], ["In", 0.7131, 0.7497, 0.4398], ["As", 0.0984, 0.3794, 0.3928], ["As", 0.3771, 0.1398, 0.3916], ["As", 0.0952, 0.8849, 0.3919], ["As", 0.3964, 0.616, 0.3926], ["As", 0.6178, 0.3766, 0.3865], ["As", 0.8877, 0.1178, 0.3933], ["As", 0.5972, 0.8793, 0.3921], ["As", 0.8769, 0.6425, 0.3962], ["Al", 0.998, 0.2459, 0.348], ["In", 0.2468, 0.0006, 0.348], ["Al", 0.9978, 0.7508, 0.3483], ["In", 0.246, 0.4955, 0.3493], ["Al", 0.4973, 0.2495, 0.3463], ["In", 0.7461, 0.9984, 0.3493], ["Al", 0.5007, 0.7482, 0.3466], ["In", 0.7579, 0.5117, 0.3478], ["As", 0.1142, 0.125, 0.3041], ["As", 0.3858, 0.375, 0.3041], ["As", 0.1142, 0.625, 0.3041], ["As", 0.3858, 0.875, 0.3041], ["As", 0.6142, 0.125, 0.3041], ["As", 0.8858, 0.375, 0.3041], ["As", 0.6142, 0.625, 0.3041], ["As", 0.8858, 0.875, 0.3041], ["Al", 0.0, 0.0, 0.2607], ["In", 0.25, 0.25, 0.2607], ["Al", 0.0, 0.5, 0.2607], ["In", 0.25, 0.75, 0.2607], ["Al", 0.5, 0.0, 0.2607], ["In", 0.75, 0.25, 0.2607], ["Al", 0.5, 0.5, 0.2607], ["In", 0.75, 0.75, 0.2607], ["As", 0.1142, 0.375, 0.2172], ["As", 0.3858, 0.125, 0.2172], ["As", 0.1142, 0.875, 0.2172], ["As", 0.3858, 0.625, 0.2172], ["As", 0.6142, 0.375, 0.2172], ["As", 0.8858, 0.125, 0.2172], ["As", 0.6142, 0.875, 0.2172], ["As", 0.8858, 0.625, 0.2172], ["Al", 0.0, 0.25, 0.1738], ["In", 0.25, 0.0, 0.1738], ["Al", 0.0, 0.75, 0.1738], ["In", 0.25, 0.5, 0.1738], ["Al", 0.5, 0.25, 0.1738], ["In", 0.75, 0.0, 0.1738], ["Al", 0.5, 0.75, 0.1738], ["In", 0.75, 0.5, 0.1738], ["As", 0.1142, 0.125, 0.1303], ["As", 0.3858, 0.375, 0.1303], ["As", 0.1142, 0.625, 0.1303], ["As", 0.3858, 0.875, 0.1303], ["As", 0.6142, 0.125, 0.1303], ["As", 0.8858, 0.375, 0.1303], ["As", 0.6142, 0.625, 0.1303], ["As", 0.8858, 0.875, 0.1303], ["Al", 0.0072, 0.989, 0.0861], ["In", 0.2589, 0.2438, 0.0869], ["Al", 0.0088, 0.4901, 0.0865], ["In", 0.2549, 0.7465, 0.0868], ["Al", 0.5063, 0.9954, 0.0898], ["In", 0.7597, 0.2459, 0.0846], ["Al", 0.5034, 0.4987, 0.0873], ["In", 0.7654, 0.7388, 0.0874], ["As", 0.1299, 0.3672, 0.0397], ["As", 0.4055, 0.1208, 0.0443], ["As", 0.1153, 0.8561, 0.039], ["As", 0.4059, 0.6356, 0.0436], ["As", 0.6185, 0.3774, 0.0433], ["As", 0.9098, 0.1178, 0.0407], ["As", 0.6285, 0.8751, 0.0499], ["As", 0.9043, 0.6163, 0.0424], ["Al", 0.065, 0.2041, 0.9972], ["In", 0.2691, 0.9864, 0.0087], ["Al", 0.0263, 0.706, 0.9905], ["In", 0.2566, 0.5206, 0.005], ["Al", 0.5343, 0.2323, 0.9994], ["In", 0.737, 0.0167, 0.0062], ["Al", 0.5511, 0.7416, 0.0013], ["In", 0.7498, 0.5102, 0.0018], ["O", 0.9437, 0.431, 0.693], ["O", 0.5002, 0.8544, 0.5407], ["Al", 0.352, 0.852, 0.5556], ["O", 0.4199, 0.5641, 0.8742], ["O", 0.8094, 0.4503, 0.8224], ["Nd", 0.9929, 0.5724, 0.8214], ["Nd", 0.7496, 0.4419, 0.5188], ["Al", 0.513, 0.6805, 0.8701], ["O", 0.194, 0.0962, 0.8846], ["O", 0.8231, 0.4628, 0.9498], ["Nd", 0.7456, 0.782, 0.9314], ["Nd", 0.0492, 0.2929, 0.7428], ["Al", 0.8742, 0.5517, 0.7163], ["Al", 0.5065, 0.6301, 0.6981], ["Al", 0.8279, 0.9783, 0.6349], ["O", 0.4771, 0.4446, 0.4769], ["O", 0.331, 0.3846, 0.7732], ["Nd", 0.2241, 0.0346, 0.7676], ["O", 0.6559, 0.1367, 0.8259], ["O", 0.3428, 0.5518, 0.5518], ["Al", 0.1374, 0.0859, 0.6789], ["O", 0.9056, 0.0553, 0.5993], ["Nd", 0.6718, 0.2238, 0.6013], ["O", 0.1132, 0.7581, 0.8726], ["Nd", 0.4211, 0.7799, 0.7795], ["O", 0.6518, 0.016, 0.747], ["Nd", 0.7024, 0.8105, 0.6921], ["Al", 0.5553, 0.0331, 0.6558], ["O", 0.5117, 0.1032, 0.6986], ["O", 0.0626, 0.9466, 0.9258], ["Al", 0.2223, 0.4188, 0.6446], ["O", 0.6672, 0.6633, 0.9845], ["O", 0.732, 0.5017, 0.72], ["O", 0.2707, 0.5493, 0.6276], ["Nd", 0.6882, 0.6037, 0.7882], ["O", 0.1106, 0.6352, 0.5684], ["Nd", 0.9842, 0.2725, 0.5674], ["Nd", 0.5937, 0.7717, 0.5976], ["Nd", 0.7379, 0.4759, 0.8894], ["O", 0.1078, 0.9813, 0.6394], ["O", 0.4945, 0.0107, 0.9007], ["Nd", 0.9924, 0.7603, 0.6304], ["O", 0.6249, 0.6052, 0.46], ["Nd", 0.3897, 0.0523, 0.8461], ["O", 0.1318, 0.9625, 0.715], ["O", 0.604, 0.2926, 0.7424], ["Nd", 0.8606, 0.8942, 0.5346], ["Nd", 0.2174, 0.3559, 0.8306], ["Al", 0.9867, 0.3278, 0.6559], ["O", 0.8899, 0.8487, 0.8781], ["Nd", 0.0025, 0.8135, 0.7305], ["O", 0.3165, 0.9928, 0.5583], ["Al", 0.5907, 0.9454, 0.511], ["O", 0.1151, 0.1178, 0.564], ["Nd", 0.2558, 0.5383, 0.7415], ["O", 0.3763, 0.25, 0.8537], ["O", 0.2837, 0.779, 0.517], ["O", 0.5495, 0.7173, 0.822], ["O", 0.3835, 0.9284, 0.7337], ["O", 0.3388, 0.9136, 0.4488], ["O", 0.6492, 0.6573, 0.8913], ["O", 0.9025, 0.6032, 0.6062], ["Al", 0.2546, 0.6297, 0.5846], ["O", 0.0972, 0.3632, 0.6226], ["O", 0.032, 0.2822, 0.8673], ["O", 0.7971, 0.252, 0.5457], ["O", 0.4875, 0.4821, 0.7019], ["O", 0.478, 0.2846, 0.5612], ["O", 0.2914, 0.1966, 0.4889], ["O", 0.5251, 0.8325, 0.9623], ["Nd", 0.6159, 0.1698, 0.9112], ["Al", 0.0829, 0.1467, 0.8535], ["O", 0.9109, 0.6251, 0.7599], ["Nd", 0.7686, 0.495, 0.6375], ["Nd", 0.0194, 0.426, 0.9247], ["O", 0.7966, 0.2271, 0.8959], ["O", 0.1368, 0.1765, 0.8064], ["Al", 0.6154, 0.4093, 0.7107], ["O", 0.6482, 0.1519, 0.9832], ["Al", 0.6619, 0.0042, 0.8], ["O", 0.9521, 0.7521, 0.9487], ["O", 0.5876, 0.3475, 0.8789], ["O", 0.7103, 0.0568, 0.6536], ["O", 0.4195, 0.7837, 0.8923], ["O", 0.0717, 0.5702, 0.4669], ["O", 0.0324, 0.8771, 0.5707], ["Nd", 0.3682, 0.2561, 0.7054], ["O", 0.5168, 0.9541, 0.7995], ["O", 0.5212, 0.0359, 0.4774], ["O", 0.0975, 0.4475, 0.7843], ["O", 0.513, 0.105, 0.6143], ["O", 0.7787, 0.8516, 0.6102], ["O", 0.022, 0.1956, 0.6775], ["O", 0.3717, 0.6909, 0.7099], ["Al", 0.7519, 0.1503, 0.511], ["O", 0.8611, 0.6721, 0.6844], ["O", 0.4083, 0.1371, 0.7711], ["O", 0.7859, 0.9286, 0.8077], ["O", 0.7697, 0.9742, 0.9466], ["Al", 0.4391, 0.894, 0.9267], ["O", 0.0894, 0.1243, 0.46], ["O", 0.5544, 0.4909, 0.7887], ["O", 0.1943, 0.1772, 0.7238], ["O", 0.3424, 0.5175, 0.9529], ["O", 0.4768, 0.2682, 0.9545], ["Nd", 0.5166, 0.3147, 0.8045], ["O", 0.1822, 0.6915, 0.7914], ["Nd", 0.4647, 0.4579, 0.5955], ["O", 0.3302, 0.7631, 0.5973], ["O", 0.3435, 0.3308, 0.6358], ["O", 0.9283, 0.4523, 0.5437], ["Al", 0.9112, 0.9275, 0.8339], ["O", 0.8844, 0.9081, 0.6782], ["O", 0.5881, 0.7092, 0.735], ["Nd", 0.475, 0.2506, 0.4945], ["Nd", 0.4082, 0.3899, 0.9078], ["Al", 0.9673, 0.5873, 0.5603], ["Al", 0.4938, 0.0315, 0.7462], ["O", 0.8644, 0.4125, 0.4579], ["Al", 0.012, 0.8193, 0.9059], ["Nd", 0.3293, 0.1568, 0.5975], ["O", 0.6821, 0.2512, 0.4807], ["Nd", 0.2078, 0.0178, 0.502], ["Nd", 0.9108, 0.0954, 0.9242], ["O", 0.5959, 0.6508, 0.655], ["O", 0.8635, 0.0755, 0.4911], ["Nd", 0.8338, 0.2467, 0.8275], ["Nd", 0.452, 0.6441, 0.507], ["O", 0.9318, 0.5431, 0.883], ["O", 0.8704, 0.3155, 0.6238], ["O", 0.2834, 0.0984, 0.6611], ["O", 0.1304, 0.6154, 0.972], ["O", 0.9131, 0.6946, 0.5284], ["O", 0.9926, 0.2496, 0.9564], ["Nd", 0.0948, 0.7285, 0.4996], ["O", 0.6931, 0.8447, 0.4934], ["O", 0.9563, 0.0649, 0.8516], ["O", 0.6752, 0.0456, 0.5377], ["O", 0.304, 0.9432, 0.946], ["O", 0.6578, 0.3334, 0.6667], ["Nd", 0.2889, 0.8544, 0.6739], ["O", 0.0149, 0.9141, 0.4838], ["O", 0.2034, 0.4076, 0.6965], ["O", 0.2715, 0.8975, 0.8202], ["O", 0.1629, 0.1064, 0.9758], ["Nd", 0.2652, 0.6469, 0.9089], ["Al", 0.0521, 0.0108, 0.5932], ["Nd", 0.7363, 0.1743, 0.7148], ["O", 0.67, 0.4203, 0.585], ["Al", 0.1855, 0.0266, 0.9301], ["O", 0.5691, 0.6169, 0.5585], ["O", 0.5406, 0.8853, 0.6561], ["O", 0.1879, 0.4755, 0.8852], ["Al", 0.1531, 0.806, 0.8239], ["O", 0.8751, 0.2171, 0.7612], ["O", 0.0277, 0.8736, 0.8046], ["O", 0.12, 0.7443, 0.6847]]}, "structure_after_r2scan": {"lattice_angstrom": [[11.771, 0.0, 0.0], [0.0, 11.771, 0.0], [0.0, 0.0, 33.865]], "sites_fractional": [["Al", 0.9615, 0.0468, 0.4619], ["In", 0.2016, 0.2303, 0.4345], ["Al", 0.9607, 0.509, 0.4446], ["In", 0.2611, 0.7858, 0.4178], ["Al", 0.4492, 0.9956, 0.4364], ["In", 0.7658, 0.2907, 0.4333], ["Al", 0.524, 0.5108, 0.4356], ["In", 0.7038, 0.7523, 0.4424], ["As", 0.0901, 0.3842, 0.3959], ["As", 0.3721, 0.1421, 0.3911], ["As", 0.0894, 0.8877, 0.3914], ["As", 0.387, 0.6229, 0.3924], ["As", 0.6104, 0.3795, 0.3886], ["As", 0.8783, 0.1279, 0.397], ["As", 0.5909, 0.8836, 0.3937], ["As", 0.8688, 0.6464, 0.3972], ["Al", 0.9954, 0.2475, 0.3501], ["In", 0.2455, 0.9985, 0.3486], ["Al", 0.9962, 0.7496, 0.349], ["In", 0.2417, 0.4935, 0.3506], ["Al", 0.4968, 0.2495, 0.347], ["In", 0.7455, 0.0003, 0.3513], ["Al", 0.4993, 0.7501, 0.3475], ["In", 0.7548, 0.5096, 0.3492], ["As", 0.1142, 0.125, 0.3041], ["As", 0.3858, 0.375, 0.3041], ["As", 0.1142, 0.625, 0.3041], ["As", 0.3858, 0.875, 0.3041], ["As", 0.6142, 0.125, 0.3041], ["As", 0.8858, 0.375, 0.3041], ["As", 0.6142, 0.625, 0.3041], ["As", 0.8858, 0.875, 0.3041], ["Al", 0.0, 0.0, 0.2607], ["In", 0.25, 0.25, 0.2607], ["Al", 0.0, 0.5, 0.2607], ["In", 0.25, 0.75, 0.2607], ["Al", 0.5, 0.0, 0.2607], ["In", 0.75, 0.25, 0.2607], ["Al", 0.5, 0.5, 0.2607], ["In", 0.75, 0.75, 0.2607], ["As", 0.1142, 0.375, 0.2172], ["As", 0.3858, 0.125, 0.2172], ["As", 0.1142, 0.875, 0.2172], ["As", 0.3858, 0.625, 0.2172], ["As", 0.6142, 0.375, 0.2172], ["As", 0.8858, 0.125, 0.2172], ["As", 0.6142, 0.875, 0.2172], ["As", 0.8858, 0.625, 0.2172], ["Al", 0.0, 0.25, 0.1738], ["In", 0.25, 0.0, 0.1738], ["Al", 0.0, 0.75, 0.1738], ["In", 0.25, 0.5, 0.1738], ["Al", 0.5, 0.25, 0.1738], ["In", 0.75, 0.0, 0.1738], ["Al", 0.5, 0.75, 0.1738], ["In", 0.75, 0.5, 0.1738], ["As", 0.1142, 0.125, 0.1303], ["As", 0.3858, 0.375, 0.1303], ["As", 0.1142, 0.625, 0.1303], ["As", 0.3858, 0.875, 0.1303], ["As", 0.6142, 0.125, 0.1303], ["As", 0.8858, 0.375, 0.1303], ["As", 0.6142, 0.625, 0.1303], ["As", 0.8858, 0.875, 0.1303], ["Al", 0.0071, 0.9892, 0.0855], ["In", 0.2548, 0.2466, 0.0858], ["Al", 0.0074, 0.4896, 0.085], ["In", 0.2556, 0.746, 0.0852], ["Al", 0.5057, 0.9949, 0.0885], ["In", 0.7583, 0.2467, 0.0843], ["Al", 0.5023, 0.4999, 0.0861], ["In", 0.764, 0.7392, 0.0865], ["As", 0.1201, 0.3616, 0.0368], ["As", 0.4003, 0.1203, 0.0439], ["As", 0.1123, 0.8553, 0.0378], ["As", 0.4029, 0.6319, 0.04], ["As", 0.6182, 0.3777, 0.0424], ["As", 0.9054, 0.1163, 0.0405], ["As", 0.6242, 0.8703, 0.0474], ["As", 0.9022, 0.6157, 0.0403], ["Al", 0.0527, 0.1938, 0.9929], ["In", 0.2657, 0.9864, 0.006], ["Al", 0.0229, 0.7071, 0.9878], ["In", 0.2482, 0.5162, 0.0021], ["Al", 0.531, 0.2306, 0.0002], ["In", 0.7385, 0.0107, 0.0044], ["Al", 0.5515, 0.738, 0.9973], ["In", 0.7516, 0.5049, 0.9982], ["O", 0.9391, 0.4397, 0.6952], ["O", 0.4916, 0.8454, 0.5454], ["Al", 0.34, 0.855, 0.5595], ["O", 0.4183, 0.5455, 0.8761], ["O", 0.7972, 0.4445, 0.8225], ["Nd", 0.9845, 0.5601, 0.8217], ["Nd", 0.7273, 0.4445, 0.5289], ["Al", 0.5017, 0.6672, 0.8679], ["O", 0.1827, 0.0889, 0.8812], ["O", 0.8104, 0.4405, 0.9461], ["Nd", 0.7401, 0.7772, 0.9283], ["Nd", 0.0407, 0.2888, 0.7412], ["Al", 0.8682, 0.5577, 0.7187], ["Al", 0.4964, 0.6266, 0.6965], ["Al", 0.8185, 0.9858, 0.6354], ["O", 0.4579, 0.452, 0.4767], ["O", 0.3316, 0.3821, 0.7758], ["Nd", 0.208, 0.0269, 0.7657], ["O", 0.6568, 0.1352, 0.8031], ["O", 0.3346, 0.5738, 0.5565], ["Al", 0.1257, 0.0903, 0.6785], ["O", 0.8959, 0.065, 0.5998], ["Nd", 0.678, 0.2317, 0.6115], ["O", 0.1049, 0.7402, 0.8695], ["Nd", 0.4021, 0.7699, 0.7763], ["O", 0.6356, 0.9755, 0.7393], ["Nd", 0.6827, 0.8183, 0.6928], ["Al", 0.5457, 0.033, 0.6531], ["O", 0.4924, 0.0839, 0.6978], ["O", 0.0605, 0.9318, 0.9223], ["Al", 0.2097, 0.4178, 0.6465], ["O", 0.6682, 0.6591, 0.9805], ["O", 0.7256, 0.507, 0.7193], ["O", 0.263, 0.547, 0.6298], ["Nd", 0.6796, 0.5976, 0.7845], ["O", 0.0883, 0.6412, 0.5752], ["Nd", 0.9701, 0.2792, 0.5711], ["Nd", 0.6103, 0.7596, 0.5955], ["Nd", 0.724, 0.474, 0.8871], ["O", 0.0935, 0.9824, 0.6397], ["O", 0.4912, 0.0016, 0.8959], ["Nd", 0.9692, 0.7664, 0.6288], ["O", 0.6045, 0.6143, 0.4599], ["Nd", 0.379, 0.042, 0.8426], ["O", 0.1115, 0.9639, 0.714], ["O", 0.5518, 0.2702, 0.7359], ["Nd", 0.8488, 0.9076, 0.537], ["Nd", 0.2083, 0.344, 0.8274], ["Al", 0.9765, 0.3382, 0.6573], ["O", 0.8832, 0.8409, 0.8756], ["Nd", 0.9799, 0.8168, 0.7271], ["O", 0.3144, 0.9989, 0.5586], ["Al", 0.58, 0.9437, 0.5148], ["O", 0.1091, 0.1294, 0.5665], ["Nd", 0.2492, 0.5284, 0.7427], ["O", 0.3661, 0.2415, 0.8521], ["O", 0.2685, 0.7925, 0.5188], ["O", 0.5273, 0.683, 0.8176], ["O", 0.3589, 0.9189, 0.7322], ["O", 0.3262, 0.9227, 0.4494], ["O", 0.642, 0.6543, 0.8876], ["O", 0.8662, 0.6095, 0.6088], ["Al", 0.2365, 0.6371, 0.59], ["O", 0.0841, 0.3715, 0.6224], ["O", 0.0128, 0.2706, 0.8642], ["O", 0.7796, 0.2561, 0.5514], ["O", 0.4873, 0.478, 0.6949], ["O", 0.4333, 0.3003, 0.559], ["O", 0.2907, 0.1859, 0.4859], ["O", 0.5268, 0.8265, 0.9572], ["Nd", 0.6092, 0.153, 0.9156], ["Al", 0.0713, 0.138, 0.8497], ["O", 0.8951, 0.6251, 0.7646], ["Nd", 0.7456, 0.4962, 0.6466], ["Nd", 0.0047, 0.4043, 0.9173], ["O", 0.7786, 0.1856, 0.8885], ["O", 0.1264, 0.1734, 0.8034], ["Al", 0.6002, 0.4087, 0.7202], ["O", 0.642, 0.1448, 0.9847], ["Al", 0.6549, 0.9852, 0.7923], ["O", 0.9405, 0.7464, 0.9467], ["O", 0.5862, 0.3299, 0.877], ["O", 0.7017, 0.0633, 0.6554], ["O", 0.4064, 0.7698, 0.8898], ["O", 0.0559, 0.5872, 0.4711], ["O", 0.0234, 0.8864, 0.57], ["Nd", 0.3619, 0.2422, 0.7023], ["O", 0.5087, 0.9415, 0.7974], ["O", 0.5126, 0.0344, 0.4808], ["O", 0.0901, 0.4411, 0.7833], ["O", 0.5056, 0.1274, 0.6167], ["O", 0.7787, 0.8612, 0.6068], ["O", 0.0158, 0.2033, 0.6764], ["O", 0.3604, 0.6769, 0.7127], ["Al", 0.7378, 0.1546, 0.516], ["O", 0.8525, 0.6833, 0.6893], ["O", 0.3935, 0.1196, 0.7729], ["O", 0.78, 0.9137, 0.8031], ["O", 0.7587, 0.9712, 0.9436], ["Al", 0.4337, 0.8844, 0.9225], ["O", 0.0833, 0.1271, 0.4623], ["O", 0.5754, 0.4537, 0.7721], ["O", 0.1871, 0.1725, 0.7225], ["O", 0.318, 0.4874, 0.9485], ["O", 0.4774, 0.2634, 0.9544], ["Nd", 0.5021, 0.2952, 0.801], ["O", 0.2026, 0.6832, 0.7916], ["Nd", 0.4423, 0.4571, 0.5984], ["O", 0.2953, 0.7771, 0.6022], ["O", 0.3288, 0.3284, 0.6372], ["O", 0.9118, 0.4577, 0.5468], ["Al", 0.9051, 0.9134, 0.8298], ["O", 0.8694, 0.9101, 0.6777], ["O", 0.5771, 0.7046, 0.734], ["Nd", 0.461, 0.2629, 0.4961], ["Nd", 0.4078, 0.3692, 0.9045], ["Al", 0.9427, 0.5922, 0.5649], ["Al", 0.4741, 0.0132, 0.7447], ["O", 0.8485, 0.4245, 0.4628], ["Al", 0.0055, 0.8056, 0.903], ["Nd", 0.3201, 0.1615, 0.5968], ["O", 0.6665, 0.257, 0.4861], ["Nd", 0.2053, 0.0161, 0.5026], ["Nd", 0.9046, 0.0753, 0.9173], ["O", 0.5895, 0.6545, 0.6536], ["O", 0.8542, 0.0859, 0.4952], ["Nd", 0.8189, 0.2421, 0.8238], ["Nd", 0.4482, 0.6467, 0.5098], ["O", 0.9155, 0.5366, 0.8826], ["O", 0.8606, 0.3262, 0.6255], ["O", 0.2728, 0.0911, 0.6594], ["O", 0.1342, 0.6264, 0.9689], ["O", 0.896, 0.7062, 0.5344], ["O", 0.9791, 0.23, 0.9512], ["Nd", 0.0767, 0.7396, 0.5087], ["O", 0.6838, 0.8444, 0.4969], ["O", 0.95, 0.0511, 0.8464], ["O", 0.6695, 0.0404, 0.5408], ["O", 0.3028, 0.9413, 0.9432], ["O", 0.6714, 0.3224, 0.6761], ["Nd", 0.2567, 0.8627, 0.6714], ["O", 0.0053, 0.9192, 0.4861], ["O", 0.1896, 0.4029, 0.6978], ["O", 0.2609, 0.8961, 0.8185], ["O", 0.1564, 0.0993, 0.9725], ["Nd", 0.255, 0.6235, 0.9053], ["Al", 0.0435, 0.0186, 0.5934], ["Nd", 0.7073, 0.1654, 0.7201], ["O", 0.6433, 0.4179, 0.5948], ["Al", 0.1795, 0.0177, 0.9269], ["O", 0.5814, 0.6027, 0.5536], ["O", 0.5454, 0.8851, 0.6479], ["O", 0.1656, 0.4675, 0.8785], ["Al", 0.1506, 0.7942, 0.8218], ["O", 0.8645, 0.2192, 0.7581], ["O", 0.0227, 0.8557, 0.8012], ["O", 0.0978, 0.7504, 0.6807]]}, "definitions": "The barrier for holes is the channel's valence edge less the insulator's, and that for electrons is the insulator's conduction edge less the channel's. By our own rule, the glass's valence edge passes over one filled level for every 20 anions, which in oxides usually puts it 0.2 to 0.7 eV under the highest, and with nitrogen can put it further. Its conduction edge passes over up to as many empty levels that are spread over fewer than ten atoms.", "run_times": ["r²SCAN and HSE06 on the channel's crystal in our DFT code (8 atoms): 322 s on 16 vCPUs (Intel Xeon).", "melt, quench and vibrations of the glass with PET-MAD, 6 runs (100 atoms): 2,372 to 2,527 s each on 4 vCPUs (AMD EPYC).", "r²SCAN relaxation of the glass in our DFT code, 6 runs (100 atoms): 138 to 593 s each on 16 vCPUs (AMD EPYC, Intel Xeon).", "levels of the glass in our DFT code, once with HSE06 and twice with dielectric-dependent PBE0, 6 runs (100 atoms): 225 to 535 s each on 16 vCPUs (AMD EPYC, Intel Xeon).", "melt and quench of the insulator on the channel with PET-MAD, 10 runs (245 atoms): 503 to 3,992 s each on 16 vCPUs (AMD EPYC, Intel Xeon).", "r²SCAN relaxation of the stack in our DFT code, 10 runs (245 atoms): 330 to 932 s each on 16 vCPUs (Intel Xeon)."]}